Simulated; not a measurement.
{"formula": "Ca4IrPt", "space_group": "C2/c", "property": "relaxed structure and formation energy", "method": {"name": "r²SCAN", "program": "our DFT code", "known_error": "On alloys and other crystals with few anions or none in our tests, it missed measured formation enthalpies by 0.05 eV per atom and volumes by 1.5% on average. Its competing phases and elements may have used any of our builds. Put on one zero, their energies agreed within 0.13 meV per atom in nine of ten, but about one magnetic run in fifty ended in another state."}, "notes": ["A learned potential took the relaxation's first steps, and DFT finished it. No distortion of lower symmetry was looked for, except any that an order of spins or orbitals brings, so the crystal may be unstable against one.", "The values with spin–orbit coupling rest on a further run, with no atom moved. All the others leave it out. In our tests on six compounds, our DFT code and VASP differed by 0.01 eV per atom on average in the coupling's effect on the formation energy.", "The hull is built from a list of measured and predicted phases of these elements, in the same method. Most of those were relaxed by a learned potential and then loosely by DFT, which in a few left the potential's cell as it was.", "In our tests the cohesive energies of 22 transition metals missed by 0.4 eV per atom on average, and a compound carries its elements' errors in proportion.", "The states at the Fermi level are averaged over about 0.1 eV.", "A label such as Ca1 counts that element's sites, in the structure's order.", "The formation energy is relative to fcc Ca, fcc Ir and fcc Pt.", "Our list of phases has no other structure of this formula, so none was compared."], "structure": {"cell": {"a": 9.123, "b": 13.274, "c": 6.309, "beta": 123.05}, "sites": [["Ca", "8f", 0.1248, 0.1751, 0.0911], ["Ca", "8f", 0.1998, 0.4419, 0.2665], ["Ir", "4e", 0, 0.0026, 0.25], ["Pt", "4e", 0, 0.6374, 0.25]], "relaxed_in": "r²SCAN", "before_relaxation": {"source": "a calculated one from the Alexandria database", "space_group": "C2/c", "cell": {"a": 9.153, "b": 13.332, "c": 6.323, "beta": 122.67}, "sites": [["Ca", "8f", 0.1244, 0.1753, 0.0906], ["Ca", "8f", 0.1996, 0.4412, 0.2687], ["Ir", "4e", 0, 0.0026, 0.25], ["Pt", "4e", 0, 0.6369, 0.25]]}}, "values": {"formation_energy_eV_per_atom": -0.59, "energy_above_hull_meV_per_atom": 12, "cohesive_energy_eV_per_atom": 4.11, "band_gap_eV": 0.0, "states_at_fermi_level_per_eV_per_atom": 0.41, "unenhanced_sommerfeld_coefficient_mJ_per_K2_per_mol_of_atoms": 0.97, "density_g_per_cm3": 5.68, "volume_Å3_per_atom": 26.68, "magnetic_order": "none", "formation_energy_with_spin_orbit_eV_per_atom": -0.556, "band_gap_with_spin_orbit_eV": 0.0, "states_at_fermi_level_with_spin_orbit_per_eV_per_atom": 0.42, "dimensions_of_bonding": 3, "is_polar": false, "nearest_neighbours_Å": {"Ca–Ir": 2.87, "Ca–Pt": 2.93}, "neighbours": {"Ca1": "2 Ir at 2.96 and 2.97 Å, 2 Pt at 3.04 and 3.07 Å and 8 Ca at 3.37 to 3.78 Å", "Ca2": "2 Ir at 2.87 and 2.91 Å, 2 Pt at 2.93 and 3.14 Å and 9 Ca at 3.37 to 3.78 Å", "Ir": "8 Ca at 2.87 to 2.97 Å and 2 Ir at 3.16 Å", "Pt": "8 Ca at 2.93 to 3.14 Å"}, "lowest_mixture_of_other_formulas": [{"formula": "Ca7Pt3", "space_group": "Pnma", "share_of_atoms": 0.556, "formation_energy_eV_per_atom": -0.769, "structure_is_by_analogy": true}, {"formula": "Ca5Ir2", "space_group": "C2/c", "share_of_atoms": 0.34, "formation_energy_eV_per_atom": -0.347, "structure_is_from": "Alexandria"}, {"formula": "CaIr2", "space_group": "P6_3/mmc", "share_of_atoms": 0.104, "formation_energy_eV_per_atom": -0.545, "structure_is_by_analogy": true}], "energy_above_that_mixture_meV_per_atom": 12}, "notes_on_the_results": {"notes": ["The relaxed crystal is itself among the listed phases, one from Alexandria.", "No lower state came from starting with parallel spins."]}, "run_times": {"relaxation_and_ground_state": ["The learned potential PET-MAD, first guess at the structure, which DFT may not use (12 atoms): 14 s on 4 vCPUs (AMD EPYC).", "Our DFT code, r²SCAN single point, 2 runs (12 atoms): 9 s (120 k-points, light settings) and 15 s (36 k-points, spin-polarised) on 4 vCPUs (AMD EPYC).", "Our DFT code, r²SCAN single point, 3 runs (12 atoms): from 12 s (120 k-points, spin-polarised, light settings) to 15 s (288 k-points) on 16 vCPUs (AMD EPYC), summing to 39 s.", "Our DFT code, r²SCAN relaxation (12 atoms, 120 k-points, 4 steps): 15 s on 16 vCPUs (AMD EPYC).", "Our DFT code, r²SCAN single point with band energies (12 atoms, 175 k-points, bands at 222 k-points): 22 s on 16 vCPUs (AMD EPYC).", "Our DFT code, r²SCAN single point with density of states (12 atoms, 60 k-points, 480-point k-mesh for the density of states): 18 s on 16 vCPUs (AMD EPYC).", "Our DFT code, r²SCAN+SOC single point with density of states (12 atoms, 60 k-points, 480-point k-mesh for the density of states): 58 s on 16 vCPUs (AMD EPYC).", "Together these used 43 vCPU-minutes."]}}